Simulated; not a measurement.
{"material": "amorphous HfO₂ on Ge", "family": "amorphous oxides melted in DFT on cubic channels", "design": {"channel": "Ge", "host": "Hf", "guest": null, "share": 0.4, "nitrogen": 0}, "what": "one periodic stack of amorphous HfO₂ and Ge(001), with two interfaces", "formula": "Hf41Ge88O98", "method": "A stack is periodic, with two abrupt interfaces on Ge(001), and has no native oxide, interlayer, hydrogen or fixed charge. The insulator has just enough extra anions to take the electrons of the faces' cut bonds. The insulator was first melted and quenched between the faces by the learned potential PET-MAD. It was melted again by Langevin dynamics in r²SCAN (420 eV, Γ point, steps of 3 fs, every mass set to 25 u), for 3.6 ps at 4500 K, and cooled over 8.1 ps. The channel was held as the potential had left it, and its outer three planes were freed below 1100 K. Then r²SCAN relaxed it for up to about eight steps at one k-point, with the channel's inner planes held, and lined up the two sides by the potentials at their atoms. The insulator's edges are medians over 6 cells of the glass alone, which PET-MAD quenched and r²SCAN relaxed. They are from PBE0 with 1/ε∞ of exact exchange, in one snapshot of PET-MAD's zero-point and 300 K vibrations. The channel's edges are HSE06's at r²SCAN's lattice, with the valence edge raised as spin–orbit coupling raises r²SCAN's. The code is our DFT code, but for the channel's lattice and spin–orbit shift and the glass's ε∞, which are VASP's.", "check_against_measurements": {"summary": "This method failed its check, on eight pairs whose measured values were already known, all by internal photoemission in one group. The insulator's conduction edge over the channel's valence edge was 0.46 eV off about its mean miss (root mean square), where 0.35 was asked. The same stacks gave about 0.6 without the DFT melt, and one value for every pair would give 0.22. The edge lay 0.4 eV too low on silicon, on average, with ZrO₂'s 0.9 eV too low, and 0.4 eV too high on Ge and GaAs. Barriers for holes weren't scored. The channel's gap, which the barrier for electrons subtracts, is unchecked, as are the density, the permittivity and the bonds.", "properties": {}}, "caveats": ["The channel's faces keep much of the shape that the potential gave them. In trials, about three quarters of silicon's bonds to the insulator outlasted the DFT melt, and a third of Ge's and GaAs's. A silica-rich glass may melt only in part, as half or more of a silica layer's bonds outlasted it too.", "A stack has a gap if r²SCAN gives it over 0.3 eV at its one k-point. The others are averaged in, and the mean is unsound if they are the majority.", "By our own rule, a cell is partly crystallised if its cations' strongest Bragg peak is over half a perfect crystal's. Glassy ones have 0.15 to 0.4 of it, and some lie between.", "The hybrid's gaps of these glasses can miss those of real films by about 2 eV either way. Silica's is 9.9 eV against a measured 8.9 (Afanas'ev and Stesmans, 2000)."], "against_photoemission": "In this design's mean, the insulator's conduction edge over the channel's valence edge is 0.55 eV above one group's measured value, and the barrier for holes is within 0.1 eV of what follows from that group's gap of the insulator. Without the DFT melt, the insulator's conduction edge over the channel's valence edge is 0.64 eV above one group's measured value, and the barrier for holes is within 0.1 eV of what follows from that group's gap of the insulator.", "this_stack": {"electron_barrier_ev": 2.905, "hole_barrier_ev": 2.709, "r2scan_gap_at_one_k_point_ev": 0.595}, "mean_of_all_stacks": {"electron_barrier_ev": 2.605, "hole_barrier_ev": 3.009, "percent_with_a_gap": 80.0}, "partly_crystallised": false, "strongest_bragg_peak_of_the_cations": 0.279, "mean_atom_of_the_channel_faces": {"bonds_to_insulator_anions": 2.0, "bonds_to_insulator_cations": 0.0, "bonds_along_the_face": 0.0, "share_with_under_four_bonds": 0.0}, "largest_force_left_ev_angstrom": 0.074, "without_the_dft_melt": {"electron_barrier_ev": 2.712, "hole_barrier_ev": 2.901}, "share_of_face_bonds_that_outlasted_the_dft_melt": 0.27, "share_of_insulator_bonds_that_outlasted_it": 0.14, "oxygen_oxygen_bonds": 0, "structure_from_learned_potential": {"lattice_angstrom": [[11.361, 0.0, 0.0], [0.0, 11.361, 0.0], [0.0, 0.0, 32.066]], "sites_fractional": [["Ge", 0.0046, 0.0011, 0.4374], ["Ge", 0.2963, 0.3029, 0.4592], ["Ge", 0.0428, 0.5343, 0.4437], ["Ge", 0.2539, 0.7411, 0.4404], ["Ge", 0.5557, 0.0037, 0.4494], ["Ge", 0.7476, 0.2346, 0.4459], ["Ge", 0.5087, 0.5042, 0.4352], ["Ge", 0.7229, 0.7073, 0.4379], ["Ge", 0.1475, 0.3791, 0.4039], ["Ge", 0.3867, 0.128, 0.4129], ["Ge", 0.1323, 0.8719, 0.3981], ["Ge", 0.3786, 0.6262, 0.3941], ["Ge", 0.6357, 0.3688, 0.3987], ["Ge", 0.8799, 0.1311, 0.3976], ["Ge", 0.6339, 0.8685, 0.3964], ["Ge", 0.8842, 0.6173, 0.3987], ["Ge", 0.0114, 0.2592, 0.3569], ["Ge", 0.259, 0.0103, 0.359], ["Ge", 0.9985, 0.7519, 0.3546], ["Ge", 0.2522, 0.5002, 0.3535], ["Ge", 0.4993, 0.2454, 0.358], ["Ge", 0.7551, 0.0014, 0.3539], ["Ge", 0.5016, 0.7544, 0.3529], ["Ge", 0.7553, 0.4977, 0.3545], ["Ge", 0.125, 0.125, 0.31], ["Ge", 0.375, 0.375, 0.31], ["Ge", 0.125, 0.625, 0.31], ["Ge", 0.375, 0.875, 0.31], ["Ge", 0.625, 0.125, 0.31], ["Ge", 0.875, 0.375, 0.31], ["Ge", 0.625, 0.625, 0.31], ["Ge", 0.875, 0.875, 0.31], ["Ge", 0.0, 0.0, 0.2657], ["Ge", 0.25, 0.25, 0.2657], ["Ge", 0.0, 0.5, 0.2657], ["Ge", 0.25, 0.75, 0.2657], ["Ge", 0.5, 0.0, 0.2657], ["Ge", 0.75, 0.25, 0.2657], ["Ge", 0.5, 0.5, 0.2657], ["Ge", 0.75, 0.75, 0.2657], ["Ge", 0.125, 0.375, 0.2214], ["Ge", 0.375, 0.125, 0.2214], ["Ge", 0.125, 0.875, 0.2214], ["Ge", 0.375, 0.625, 0.2214], ["Ge", 0.625, 0.375, 0.2214], ["Ge", 0.875, 0.125, 0.2214], ["Ge", 0.625, 0.875, 0.2214], ["Ge", 0.875, 0.625, 0.2214], ["Ge", 0.0, 0.25, 0.1771], ["Ge", 0.25, 0.0, 0.1771], ["Ge", 0.0, 0.75, 0.1771], ["Ge", 0.25, 0.5, 0.1771], ["Ge", 0.5, 0.25, 0.1771], ["Ge", 0.75, 0.0, 0.1771], ["Ge", 0.5, 0.75, 0.1771], ["Ge", 0.75, 0.5, 0.1771], ["Ge", 0.125, 0.125, 0.1329], ["Ge", 0.375, 0.375, 0.1329], ["Ge", 0.125, 0.625, 0.1329], ["Ge", 0.375, 0.875, 0.1329], ["Ge", 0.625, 0.125, 0.1329], ["Ge", 0.875, 0.375, 0.1329], ["Ge", 0.625, 0.625, 0.1329], ["Ge", 0.875, 0.875, 0.1329], ["Ge", 0.0026, 0.9953, 0.088], ["Ge", 0.2518, 0.2451, 0.0855], ["Ge", 0.9932, 0.5036, 0.0871], ["Ge", 0.2462, 0.7615, 0.0875], ["Ge", 0.5034, 0.9905, 0.0848], ["Ge", 0.7486, 0.2514, 0.0897], ["Ge", 0.5006, 0.5006, 0.0887], ["Ge", 0.7612, 0.7444, 0.0864], ["Ge", 0.1142, 0.3717, 0.045], ["Ge", 0.3685, 0.1066, 0.039], ["Ge", 0.1256, 0.8826, 0.0385], ["Ge", 0.3842, 0.6398, 0.0473], ["Ge", 0.6209, 0.3691, 0.0448], ["Ge", 0.8706, 0.1214, 0.0484], ["Ge", 0.6351, 0.8589, 0.0394], ["Ge", 0.8664, 0.6123, 0.0361], ["Ge", 0.9918, 0.2361, 0.0], ["Ge", 0.2317, 0.0148, 0.9838], ["Ge", 0.0213, 0.7296, 0.9948], ["Ge", 0.2419, 0.5192, 0.0126], ["Ge", 0.513, 0.221, 0.9981], ["Ge", 0.7402, 0.0185, 0.9999], ["Ge", 0.537, 0.703, 0.9946], ["Ge", 0.7246, 0.4701, 0.9853], ["O", 0.6572, 0.3533, 0.952], ["Hf", 0.4357, 0.8353, 0.5244], ["O", 0.5334, 0.7745, 0.9473], ["O", 0.3866, 0.1917, 0.6923], ["O", 0.2551, 0.2379, 0.8736], ["O", 0.6779, 0.8689, 0.6121], ["Hf", 0.7529, 0.2855, 0.7609], ["Hf", 0.0287, 0.2903, 0.742], ["O", 0.5631, 0.9073, 0.829], ["O", 0.7387, 0.8936, 0.8851], ["O", 0.1092, 0.3776, 0.9333], ["O", 0.0745, 0.4389, 0.7796], ["O", 0.8452, 0.6106, 0.7306], ["O", 0.3327, 0.7026, 0.5391], ["Hf", 0.4797, 0.3469, 0.8191], ["O", 0.9634, 0.8135, 0.9534], ["Hf", 0.3437, 0.5839, 0.5808], ["O", 0.9878, 0.8257, 0.859], ["O", 0.8974, 0.5285, 0.8477], ["O", 0.5618, 0.3803, 0.8775], ["O", 0.0215, 0.5894, 0.9115], ["Hf", 0.1975, 0.5347, 0.9219], ["Hf", 0.2766, 0.9899, 0.6005], ["O", 0.7881, 0.6327, 0.6451], ["O", 0.8142, 0.0324, 0.9515], ["O", 0.6649, 0.6431, 0.8796], ["O", 0.9088, 0.3173, 0.799], ["O", 0.2091, 0.7016, 0.8883], ["O", 0.5226, 0.5253, 0.8223], ["O", 0.5697, 0.7144, 0.673], ["O", 0.2019, 0.3799, 0.6324], ["O", 0.1124, 0.1469, 0.9813], ["O", 0.3479, 0.8485, 0.6286], ["O", 0.8384, 0.0963, 0.8762], ["Hf", 0.6916, 0.6922, 0.7174], ["O", 0.1685, 0.3651, 0.708], ["Hf", 0.6462, 0.6986, 0.6121], ["O", 0.1695, 0.8791, 0.7759], ["O", 0.7899, 0.3476, 0.884], ["O", 0.049, 0.0378, 0.9074], ["Hf", 0.1717, 0.5204, 0.6758], ["O", 0.3719, 0.8198, 0.7199], ["Hf", 0.7321, 0.8333, 0.533], ["O", 0.0441, 0.4594, 0.5695], ["Hf", 0.502, 0.1406, 0.7345], ["O", 0.3086, 0.6003, 0.7082], ["O", 0.8143, 0.4433, 0.5723], ["O", 0.065, 0.1779, 0.6926], ["Hf", 0.2424, 0.7219, 0.7537], ["O", 0.4224, 0.743, 0.8707], ["O", 0.3254, 0.47, 0.968], ["O", 0.0996, 0.6726, 0.7144], ["O", 0.8931, 0.1481, 0.753], ["O", 0.0266, 0.2643, 0.8649], ["Hf", 0.3896, 0.7222, 0.6668], ["O", 0.0404, 0.031, 0.8147], ["O", 0.8128, 0.2787, 0.4923], ["Hf", 0.9092, 0.5104, 0.7816], ["Hf", 0.1698, 0.3426, 0.828], ["Hf", 0.9067, 0.5677, 0.5973], ["O", 0.6099, 0.6104, 0.4592], ["O", 0.6179, 0.7454, 0.7662], ["Hf", 0.8369, 0.9318, 0.6238], ["O", 0.4112, 0.4143, 0.4667], ["O", 0.8445, 0.958, 0.5582], ["Hf", 0.4178, 0.1259, 0.8941], ["Hf", 0.2231, 0.0361, 0.7993], ["O", 0.3688, 0.5122, 0.8945], ["Hf", 0.3587, 0.6023, 0.8369], ["Hf", 0.2286, 0.2236, 0.6663], ["Hf", 0.1863, 0.3272, 0.569], ["O", 0.9702, 0.8363, 0.6459], ["O", 0.8153, 0.9522, 0.7952], ["O", 0.6814, 0.1681, 0.7191], ["Hf", 0.6954, 0.4918, 0.853], ["O", 0.6549, 0.1185, 0.4624], ["Hf", 0.9441, 0.4267, 0.907], ["O", 0.8391, 0.036, 0.6733], ["Hf", 0.945, 0.7069, 0.6889], ["Hf", 0.3041, 0.8599, 0.8975], ["Hf", 0.4901, 0.8637, 0.7722], ["Hf", 0.9773, 0.8732, 0.793], ["Hf", 0.0322, 0.0114, 0.6768], ["O", 0.254, 0.6235, 0.6319], ["O", 0.324, 0.4162, 0.8103], ["O", 0.4574, 0.9554, 0.9031], ["O", 0.9713, 0.4751, 0.4867], ["O", 0.0075, 0.5711, 0.6511], ["O", 0.7325, 0.4543, 0.7916], ["O", 0.1456, 0.6427, 0.4631], ["O", 0.5844, 0.7488, 0.5508], ["O", 0.3944, 0.9739, 0.5552], ["O", 0.7842, 0.8277, 0.7023], ["O", 0.3205, 0.429, 0.5589], ["O", 0.2724, 0.9859, 0.8547], ["O", 0.5953, 0.9787, 0.738], ["Hf", 0.9174, 0.9274, 0.9088], ["O", 0.247, 0.1785, 0.6018], ["O", 0.9785, 0.0503, 0.6153], ["O", 0.5844, 0.5553, 0.9717], ["O", 0.0212, 0.228, 0.5504], ["O", 0.3918, 0.7231, 0.7903], ["O", 0.5852, 0.9162, 0.4959], ["O", 0.0005, 0.0179, 0.4898], ["O", 0.7284, 0.1701, 0.8097], ["O", 0.8427, 0.4986, 0.9518], ["O", 0.4505, 0.2566, 0.9455], ["O", 0.488, 0.6135, 0.6125], ["Hf", 0.7471, 0.2071, 0.9235], ["O", 0.2762, 0.0957, 0.9358], ["O", 0.2008, 0.0281, 0.6602], ["Hf", 0.053, 0.6556, 0.8525], ["O", 0.3849, 0.0345, 0.7687], ["O", 0.451, 0.1807, 0.8365], ["Hf", 0.0055, 0.05, 0.5528], ["O", 0.8817, 0.3815, 0.7274], ["O", 0.9173, 0.2612, 0.9498], ["O", 0.1479, 0.6203, 0.9804], ["O", 0.6127, 0.1283, 0.8928], ["O", 0.2586, 0.8777, 0.9572], ["O", 0.1449, 0.9577, 0.5636], ["Hf", 0.4862, 0.4298, 0.9326], ["Hf", 0.1267, 0.1924, 0.9158], ["Hf", 0.7791, 0.0096, 0.7318], ["O", 0.6412, 0.137, 0.9808], ["O", 0.8118, 0.7029, 0.5693], ["O", 0.1963, 0.645, 0.8081], ["O", 0.7934, 0.7768, 0.4804], ["O", 0.5497, 0.2913, 0.7651], ["O", 0.1489, 0.4882, 0.8615], ["Hf", 0.92, 0.3671, 0.5308], ["O", 0.9698, 0.6901, 0.7939], ["O", 0.3491, 0.8339, 0.4687], ["Hf", 0.6842, 0.0276, 0.8457], ["Hf", 0.9198, 0.1597, 0.8248], ["Hf", 0.5851, 0.7966, 0.8884], ["O", 0.9768, 0.917, 0.7291], ["O", 0.1564, 0.2061, 0.784], ["O", 0.2213, 0.2794, 0.5054]]}, "structure_after_r2scan_melt": {"lattice_angstrom": [[11.361, 0.0, 0.0], [0.0, 11.361, 0.0], [0.0, 0.0, 32.066]], "sites_fractional": [["Ge", 0.0027, 0.9775, 0.4522], ["Ge", 0.2827, 0.3315, 0.4587], ["Ge", 0.0191, 0.5443, 0.4386], ["Ge", 0.24, 0.729, 0.4388], ["Ge", 0.5151, 0.0244, 0.4457], ["Ge", 0.7493, 0.2125, 0.4496], ["Ge", 0.5048, 0.5014, 0.4316], ["Ge", 0.7032, 0.7168, 0.4501], ["Ge", 0.1301, 0.3849, 0.4024], ["Ge", 0.3673, 0.151, 0.4084], ["Ge", 0.131, 0.8778, 0.3997], ["Ge", 0.3721, 0.6222, 0.3915], ["Ge", 0.6363, 0.3634, 0.4006], ["Ge", 0.8836, 0.1078, 0.4032], ["Ge", 0.6179, 0.8714, 0.4025], ["Ge", 0.8648, 0.6401, 0.3994], ["Ge", 0.0048, 0.2486, 0.3584], ["Ge", 0.2568, 0.0077, 0.3581], ["Ge", 0.999, 0.759, 0.3552], ["Ge", 0.245, 0.4973, 0.3528], ["Ge", 0.4983, 0.2479, 0.3561], ["Ge", 0.7492, 0.9928, 0.3577], ["Ge", 0.5009, 0.7523, 0.3527], ["Ge", 0.7556, 0.4972, 0.3567], ["Ge", 0.125, 0.125, 0.31], ["Ge", 0.375, 0.375, 0.31], ["Ge", 0.125, 0.625, 0.31], ["Ge", 0.375, 0.875, 0.31], ["Ge", 0.625, 0.125, 0.31], ["Ge", 0.875, 0.375, 0.31], ["Ge", 0.625, 0.625, 0.31], ["Ge", 0.875, 0.875, 0.31], ["Ge", 0.0, 0.0, 0.2657], ["Ge", 0.25, 0.25, 0.2657], ["Ge", 0.0, 0.5, 0.2657], ["Ge", 0.25, 0.75, 0.2657], ["Ge", 0.5, 0.0, 0.2657], ["Ge", 0.75, 0.25, 0.2657], ["Ge", 0.5, 0.5, 0.2657], ["Ge", 0.75, 0.75, 0.2657], ["Ge", 0.125, 0.375, 0.2214], ["Ge", 0.375, 0.125, 0.2214], ["Ge", 0.125, 0.875, 0.2214], ["Ge", 0.375, 0.625, 0.2214], ["Ge", 0.625, 0.375, 0.2214], ["Ge", 0.875, 0.125, 0.2214], ["Ge", 0.625, 0.875, 0.2214], ["Ge", 0.875, 0.625, 0.2214], ["Ge", 0.0, 0.25, 0.1771], ["Ge", 0.25, 0.0, 0.1771], ["Ge", 0.0, 0.75, 0.1771], ["Ge", 0.25, 0.5, 0.1771], ["Ge", 0.5, 0.25, 0.1771], ["Ge", 0.75, 0.0, 0.1771], ["Ge", 0.5, 0.75, 0.1771], ["Ge", 0.75, 0.5, 0.1771], ["Ge", 0.125, 0.125, 0.1329], ["Ge", 0.375, 0.375, 0.1329], ["Ge", 0.125, 0.625, 0.1329], ["Ge", 0.375, 0.875, 0.1329], ["Ge", 0.625, 0.125, 0.1329], ["Ge", 0.875, 0.375, 0.1329], ["Ge", 0.625, 0.625, 0.1329], ["Ge", 0.875, 0.875, 0.1329], ["Ge", 0.9957, 0.9987, 0.089], ["Ge", 0.2525, 0.2491, 0.0843], ["Ge", 0.0001, 0.4924, 0.0889], ["Ge", 0.2557, 0.7513, 0.0872], ["Ge", 0.4975, 0.9993, 0.0857], ["Ge", 0.7545, 0.2453, 0.0877], ["Ge", 0.4965, 0.5041, 0.0878], ["Ge", 0.7498, 0.7545, 0.0879], ["Ge", 0.1189, 0.3746, 0.0399], ["Ge", 0.3665, 0.1108, 0.0347], ["Ge", 0.1297, 0.8797, 0.0448], ["Ge", 0.3813, 0.6353, 0.0383], ["Ge", 0.621, 0.3717, 0.0475], ["Ge", 0.8747, 0.1172, 0.0406], ["Ge", 0.6301, 0.8825, 0.0415], ["Ge", 0.8723, 0.6182, 0.0466], ["Ge", 0.0172, 0.2221, 0.998], ["Ge", 0.2183, 0.001, 0.9852], ["Ge", 0.0151, 0.7352, 0.0089], ["Ge", 0.2256, 0.5329, 0.9996], ["Ge", 0.5175, 0.2394, 0.0016], ["Ge", 0.7258, 0.0211, 0.9913], ["Ge", 0.5326, 0.7402, 0.9949], ["Ge", 0.7268, 0.5126, 0.002], ["O", 0.7877, 0.7123, 0.7974], ["Hf", 0.365, 0.8425, 0.5334], ["O", 0.3716, 0.5053, 0.8688], ["O", 0.0348, 0.5858, 0.7677], ["O", 0.3987, 0.1642, 0.909], ["O", 0.9859, 0.2626, 0.7098], ["Hf", 0.7948, 0.3339, 0.826], ["Hf", 0.007, 0.9642, 0.7074], ["O", 0.274, 0.2547, 0.8179], ["O", 0.8932, 0.0829, 0.6789], ["O", 0.7707, 0.4434, 0.9559], ["O", 0.4898, 0.7332, 0.7253], ["O", 0.3727, 0.5897, 0.666], ["O", 0.2577, 0.7226, 0.5544], ["Hf", 0.45, 0.5588, 0.7297], ["O", 0.0238, 0.7358, 0.9028], ["Hf", 0.1921, 0.353, 0.5708], ["O", 0.5232, 0.8135, 0.9466], ["O", 0.2104, 0.9379, 0.9348], ["O", 0.4907, 0.8354, 0.8547], ["O", 0.747, 0.7601, 0.8894], ["Hf", 0.1299, 0.5935, 0.908], ["Hf", 0.621, 0.0131, 0.537], ["O", 0.2542, 0.9648, 0.5481], ["O", 0.1422, 0.1395, 0.9841], ["O", 0.7453, 0.953, 0.9409], ["O", 0.7258, 0.1795, 0.7928], ["O", 0.5008, 0.3155, 0.8673], ["O", 0.5896, 0.0508, 0.8752], ["O", 0.8796, 0.3421, 0.6403], ["O", 0.2885, 0.2734, 0.6886], ["O", 0.9907, 0.9604, 0.8926], ["O", 0.8316, 0.4898, 0.8648], ["O", 0.8611, 0.5249, 0.6958], ["Hf", 0.7163, 0.4211, 0.6743], ["O", 0.1268, 0.5166, 0.8531], ["Hf", 0.6095, 0.7502, 0.6075], ["O", 0.7123, 0.4503, 0.548], ["O", 0.9549, 0.79, 0.7342], ["O", 0.7127, 0.2384, 0.6935], ["Hf", 0.2575, 0.4439, 0.6604], ["O", 0.1186, 0.3313, 0.6331], ["Hf", 0.8725, 0.7074, 0.6828], ["O", 0.6075, 0.3403, 0.6303], ["Hf", 0.3012, 0.0993, 0.6856], ["O", 0.3631, 0.9295, 0.711], ["O", 0.0107, 0.8817, 0.5714], ["O", 0.1399, 0.9276, 0.7517], ["Hf", 0.3018, 0.9521, 0.7733], ["O", 0.2828, 0.7877, 0.8003], ["O", 0.2702, 0.4921, 0.9476], ["O", 0.5919, 0.6065, 0.4586], ["O", 0.9545, 0.0923, 0.5981], ["O", 0.9236, 0.8211, 0.9768], ["Hf", 0.8469, 0.9549, 0.6155], ["O", 0.2901, 0.1215, 0.7466], ["O", 0.9341, 0.4827, 0.4793], ["Hf", 0.0041, 0.438, 0.737], ["Hf", 0.3619, 0.37, 0.9103], ["Hf", 0.3223, 0.7624, 0.6741], ["O", 0.5195, 0.6302, 0.5765], ["O", 0.596, 0.4828, 0.7119], ["Hf", 0.0015, 0.2011, 0.6465], ["O", 0.2316, 0.3373, 0.5097], ["O", 0.7077, 0.7667, 0.6792], ["Hf", 0.1235, 0.3511, 0.8402], ["Hf", 0.2907, 0.3049, 0.7545], ["O", 0.1294, 0.3608, 0.7743], ["Hf", 0.3895, 0.6939, 0.8443], ["Hf", 0.6096, 0.157, 0.6395], ["Hf", 0.5863, 0.4734, 0.5875], ["O", 0.1523, 0.5362, 0.6033], ["O", 0.5603, 0.615, 0.8545], ["O", 0.977, 0.6657, 0.5487], ["Hf", 0.886, 0.3776, 0.9164], ["O", 0.9369, 0.8613, 0.4783], ["Hf", 0.7308, 0.6191, 0.8443], ["O", 0.4889, 0.8213, 0.6468], ["Hf", 0.9938, 0.477, 0.6295], ["Hf", 0.608, 0.8764, 0.8969], ["Hf", 0.575, 0.8621, 0.7017], ["Hf", 0.8771, 0.8625, 0.7936], ["Hf", 0.0974, 0.0368, 0.5529], ["O", 0.9623, 0.6526, 0.6328], ["O", 0.4478, 0.3612, 0.7747], ["O", 0.4952, 0.3229, 0.9546], ["O", 0.9969, 0.3989, 0.5667], ["O", 0.5937, 0.1334, 0.578], ["O", 0.631, 0.9576, 0.7507], ["O", 0.1335, 0.6327, 0.46], ["O", 0.8114, 0.2583, 0.497], ["O", 0.6937, 0.0003, 0.6423], ["O", 0.0296, 0.8273, 0.8202], ["O", 0.1978, 0.7973, 0.6354], ["O", 0.7345, 0.2737, 0.8841], ["O", 0.9357, 0.8665, 0.6611], ["Hf", 0.891, 0.8441, 0.9182], ["O", 0.2988, 0.4631, 0.724], ["O", 0.7786, 0.7908, 0.5943], ["O", 0.624, 0.6185, 0.983], ["O", 0.332, 0.7937, 0.4756], ["O", 0.0906, 0.4843, 0.6842], ["O", 0.643, 0.106, 0.47], ["O", 0.7297, 0.7482, 0.5019], ["O", 0.4241, 0.5902, 0.7919], ["O", 0.9409, 0.2444, 0.9522], ["O", 0.672, 0.4579, 0.8124], ["O", 0.6848, 0.5563, 0.6298], ["Hf", 0.5873, 0.2024, 0.9081], ["O", 0.4431, 0.0518, 0.8076], ["O", 0.7873, 0.9713, 0.5491], ["Hf", 0.1208, 0.7352, 0.7688], ["O", 0.4602, 0.1042, 0.6595], ["O", 0.2137, 0.3012, 0.8912], ["Hf", 0.1128, 0.7119, 0.5872], ["O", 0.3367, 0.3876, 0.6048], ["O", 0.6241, 0.1412, 0.9723], ["O", 0.13, 0.6521, 0.9795], ["O", 0.7553, 0.9388, 0.8294], ["O", 0.9007, 0.0174, 0.7569], ["O", 0.0552, 0.0674, 0.4934], ["Hf", 0.3403, 0.1287, 0.8525], ["Hf", 0.1412, 0.8807, 0.8787], ["Hf", 0.8752, 0.7994, 0.5345], ["O", 0.0165, 0.4788, 0.931], ["O", 0.1649, 0.182, 0.5754], ["O", 0.2301, 0.9988, 0.839], ["O", 0.4106, 0.4242, 0.4666], ["O", 0.1274, 0.0667, 0.6732], ["O", 0.8648, 0.3434, 0.7678], ["Hf", 0.8662, 0.4031, 0.5257], ["O", 0.2251, 0.7149, 0.7217], ["O", 0.4786, 0.9753, 0.497], ["Hf", 0.6295, 0.0383, 0.8063], ["Hf", 0.8369, 0.1824, 0.7336], ["Hf", 0.499, 0.451, 0.8245], ["O", 0.2498, 0.7287, 0.8834], ["O", 0.9593, 0.3039, 0.854], ["O", 0.5415, 0.8723, 0.5641]]}, "structure_after_r2scan": {"lattice_angstrom": [[11.361, 0.0, 0.0], [0.0, 11.361, 0.0], [0.0, 0.0, 32.066]], "sites_fractional": [["Ge", 0.9983, 0.9856, 0.453], ["Ge", 0.2802, 0.3277, 0.4561], ["Ge", 0.0216, 0.5423, 0.4373], ["Ge", 0.2393, 0.7293, 0.4371], ["Ge", 0.5133, 0.0227, 0.4452], ["Ge", 0.7391, 0.2171, 0.4481], ["Ge", 0.503, 0.5005, 0.4314], ["Ge", 0.7026, 0.7107, 0.4498], ["Ge", 0.1285, 0.3853, 0.4016], ["Ge", 0.3683, 0.1487, 0.4084], ["Ge", 0.1269, 0.8816, 0.4016], ["Ge", 0.3725, 0.6235, 0.3917], ["Ge", 0.6354, 0.363, 0.3992], ["Ge", 0.8782, 0.1098, 0.4038], ["Ge", 0.6178, 0.8705, 0.4036], ["Ge", 0.865, 0.64, 0.4], ["Ge", 0.0007, 0.2471, 0.3583], ["Ge", 0.2545, 0.0082, 0.358], ["Ge", 0.999, 0.7585, 0.3554], ["Ge", 0.2472, 0.4962, 0.3517], ["Ge", 0.4989, 0.2481, 0.3558], ["Ge", 0.7483, 0.9939, 0.3567], ["Ge", 0.5008, 0.754, 0.3533], ["Ge", 0.7548, 0.4995, 0.3554], ["Ge", 0.125, 0.125, 0.31], ["Ge", 0.375, 0.375, 0.31], ["Ge", 0.125, 0.625, 0.31], ["Ge", 0.375, 0.875, 0.31], ["Ge", 0.625, 0.125, 0.31], ["Ge", 0.875, 0.375, 0.31], ["Ge", 0.625, 0.625, 0.31], ["Ge", 0.875, 0.875, 0.31], ["Ge", 0.0, 0.0, 0.2657], ["Ge", 0.25, 0.25, 0.2657], ["Ge", 0.0, 0.5, 0.2657], ["Ge", 0.25, 0.75, 0.2657], ["Ge", 0.5, 0.0, 0.2657], ["Ge", 0.75, 0.25, 0.2657], ["Ge", 0.5, 0.5, 0.2657], ["Ge", 0.75, 0.75, 0.2657], ["Ge", 0.125, 0.375, 0.2214], ["Ge", 0.375, 0.125, 0.2214], ["Ge", 0.125, 0.875, 0.2214], ["Ge", 0.375, 0.625, 0.2214], ["Ge", 0.625, 0.375, 0.2214], ["Ge", 0.875, 0.125, 0.2214], ["Ge", 0.625, 0.875, 0.2214], ["Ge", 0.875, 0.625, 0.2214], ["Ge", 0.0, 0.25, 0.1771], ["Ge", 0.25, 0.0, 0.1771], ["Ge", 0.0, 0.75, 0.1771], ["Ge", 0.25, 0.5, 0.1771], ["Ge", 0.5, 0.25, 0.1771], ["Ge", 0.75, 0.0, 0.1771], ["Ge", 0.5, 0.75, 0.1771], ["Ge", 0.75, 0.5, 0.1771], ["Ge", 0.125, 0.125, 0.1329], ["Ge", 0.375, 0.375, 0.1329], ["Ge", 0.125, 0.625, 0.1329], ["Ge", 0.375, 0.875, 0.1329], ["Ge", 0.625, 0.125, 0.1329], ["Ge", 0.875, 0.375, 0.1329], ["Ge", 0.625, 0.625, 0.1329], ["Ge", 0.875, 0.875, 0.1329], ["Ge", 0.998, 0.9988, 0.0876], ["Ge", 0.251, 0.2472, 0.0841], ["Ge", 0.9997, 0.4939, 0.089], ["Ge", 0.2565, 0.7515, 0.0874], ["Ge", 0.4952, 0.0023, 0.0859], ["Ge", 0.7538, 0.2471, 0.0878], ["Ge", 0.4955, 0.5031, 0.0875], ["Ge", 0.7515, 0.752, 0.0876], ["Ge", 0.1159, 0.3713, 0.0403], ["Ge", 0.3665, 0.1127, 0.0343], ["Ge", 0.1322, 0.8794, 0.0447], ["Ge", 0.3797, 0.6331, 0.0386], ["Ge", 0.627, 0.3771, 0.0467], ["Ge", 0.8714, 0.1174, 0.0402], ["Ge", 0.6255, 0.8796, 0.0425], ["Ge", 0.8718, 0.6145, 0.046], ["Ge", 0.0107, 0.2217, 0.9961], ["Ge", 0.2126, 0.0025, 0.9854], ["Ge", 0.0155, 0.7331, 0.0105], ["Ge", 0.2211, 0.5276, 0.0013], ["Ge", 0.5187, 0.2425, 0.0019], ["Ge", 0.7225, 0.0169, 0.9919], ["Ge", 0.5318, 0.7425, 0.9942], ["Ge", 0.7257, 0.5162, 0.0004], ["O", 0.784, 0.7096, 0.8018], ["Hf", 0.3562, 0.847, 0.5319], ["O", 0.365, 0.495, 0.8732], ["O", 0.0349, 0.5808, 0.7704], ["O", 0.3957, 0.1607, 0.9146], ["O", 0.9803, 0.2482, 0.7148], ["Hf", 0.786, 0.332, 0.8249], ["Hf", 0.9975, 0.9519, 0.7118], ["O", 0.2709, 0.2619, 0.8179], ["O", 0.8837, 0.0703, 0.6799], ["O", 0.7671, 0.4462, 0.9549], ["O", 0.4675, 0.7169, 0.7276], ["O", 0.3609, 0.5811, 0.6675], ["O", 0.2708, 0.7153, 0.556], ["Hf", 0.4368, 0.5409, 0.7319], ["O", 0.0218, 0.7303, 0.9052], ["Hf", 0.191, 0.3439, 0.5689], ["O", 0.518, 0.8163, 0.9457], ["O", 0.2088, 0.9364, 0.9362], ["O", 0.4882, 0.8323, 0.8542], ["O", 0.7428, 0.7513, 0.8913], ["Hf", 0.1303, 0.591, 0.9093], ["Hf", 0.6147, 0.0272, 0.5376], ["O", 0.2313, 0.9536, 0.544], ["O", 0.1337, 0.1362, 0.9808], ["O", 0.7418, 0.9485, 0.9421], ["O", 0.7188, 0.178, 0.7951], ["O", 0.4832, 0.2995, 0.866], ["O", 0.5881, 0.0489, 0.8796], ["O", 0.8784, 0.3337, 0.6456], ["O", 0.278, 0.2662, 0.6895], ["O", 0.9837, 0.9561, 0.8965], ["O", 0.8265, 0.4866, 0.8645], ["O", 0.8552, 0.5339, 0.7003], ["Hf", 0.7221, 0.4117, 0.6809], ["O", 0.1303, 0.5159, 0.8539], ["Hf", 0.5992, 0.807, 0.6135], ["O", 0.7291, 0.4719, 0.5488], ["O", 0.9534, 0.7989, 0.7441], ["O", 0.7029, 0.2292, 0.6948], ["Hf", 0.2514, 0.4311, 0.659], ["O", 0.1129, 0.3199, 0.631], ["Hf", 0.8347, 0.6919, 0.6628], ["O", 0.6146, 0.3507, 0.6314], ["Hf", 0.2972, 0.0904, 0.6892], ["O", 0.3645, 0.93, 0.7192], ["O", 0.9927, 0.8922, 0.5758], ["O", 0.1365, 0.9325, 0.7541], ["Hf", 0.2932, 0.9576, 0.7798], ["O", 0.2751, 0.7897, 0.8034], ["O", 0.261, 0.486, 0.949], ["O", 0.5948, 0.5989, 0.46], ["O", 0.9536, 0.1027, 0.6012], ["O", 0.921, 0.8184, 0.9793], ["Hf", 0.8535, 0.9613, 0.6185], ["O", 0.2837, 0.1234, 0.7498], ["O", 0.9377, 0.4843, 0.4782], ["Hf", 0.9914, 0.4455, 0.7368], ["Hf", 0.352, 0.3624, 0.9135], ["Hf", 0.3112, 0.7483, 0.6748], ["O", 0.5496, 0.6526, 0.5938], ["O", 0.5875, 0.4791, 0.7101], ["Hf", 0.0024, 0.1952, 0.6532], ["O", 0.2237, 0.3337, 0.5065], ["O", 0.6753, 0.7771, 0.6772], ["Hf", 0.1177, 0.3519, 0.8399], ["Hf", 0.2795, 0.3052, 0.7553], ["O", 0.1137, 0.3567, 0.7756], ["Hf", 0.383, 0.6933, 0.8454], ["Hf", 0.6017, 0.1633, 0.6385], ["Hf", 0.6205, 0.4961, 0.5939], ["O", 0.1542, 0.5254, 0.6031], ["O", 0.549, 0.6078, 0.8566], ["O", 0.986, 0.6755, 0.5441], ["Hf", 0.879, 0.3764, 0.9148], ["O", 0.9319, 0.8726, 0.4818], ["Hf", 0.7212, 0.6143, 0.8466], ["O", 0.462, 0.8409, 0.6525], ["Hf", 0.9896, 0.4641, 0.6273], ["Hf", 0.6072, 0.8733, 0.8962], ["Hf", 0.5444, 0.8573, 0.7099], ["Hf", 0.8705, 0.8599, 0.7981], ["Hf", 0.0845, 0.0406, 0.5528], ["O", 0.9682, 0.6392, 0.6278], ["O", 0.44, 0.372, 0.7717], ["O", 0.4956, 0.3272, 0.9547], ["O", 0.9959, 0.3891, 0.5654], ["O", 0.587, 0.1534, 0.576], ["O", 0.6114, 0.9574, 0.756], ["O", 0.1366, 0.6283, 0.4599], ["O", 0.8039, 0.2634, 0.4951], ["O", 0.6817, 0.0015, 0.6343], ["O", 0.0252, 0.8266, 0.8248], ["O", 0.1903, 0.7847, 0.6351], ["O", 0.7251, 0.2732, 0.8841], ["O", 0.9227, 0.8535, 0.6649], ["Hf", 0.8852, 0.8372, 0.9204], ["O", 0.2826, 0.4599, 0.724], ["O", 0.7815, 0.7844, 0.6038], ["O", 0.6303, 0.6273, 0.981], ["O", 0.3305, 0.7954, 0.474], ["O", 0.0809, 0.4732, 0.6834], ["O", 0.6372, 0.1076, 0.4713], ["O", 0.7341, 0.7441, 0.5015], ["O", 0.4068, 0.5851, 0.7946], ["O", 0.931, 0.243, 0.9508], ["O", 0.6597, 0.4531, 0.8137], ["O", 0.7377, 0.5468, 0.6347], ["Hf", 0.5804, 0.2012, 0.9094], ["O", 0.4332, 0.0593, 0.813], ["O", 0.77, 0.9639, 0.5533], ["Hf", 0.1105, 0.7362, 0.7711], ["O", 0.4551, 0.1109, 0.6615], ["O", 0.2132, 0.2821, 0.89], ["Hf", 0.1188, 0.6973, 0.5862], ["O", 0.3283, 0.3741, 0.6054], ["O", 0.6232, 0.1403, 0.973], ["O", 0.123, 0.6433, 0.9808], ["O", 0.738, 0.9328, 0.8341], ["O", 0.8893, 0.0165, 0.7592], ["O", 0.0488, 0.0784, 0.4936], ["Hf", 0.3293, 0.1394, 0.8575], ["Hf", 0.1338, 0.8781, 0.8806], ["Hf", 0.8731, 0.802, 0.5351], ["O", 0.0134, 0.4737, 0.9278], ["O", 0.1728, 0.1748, 0.5727], ["O", 0.2211, 0.0041, 0.8442], ["O", 0.4091, 0.4156, 0.4646], ["O", 0.1237, 0.0585, 0.6752], ["O", 0.8465, 0.3493, 0.7643], ["Hf", 0.8695, 0.4023, 0.5237], ["O", 0.2065, 0.7181, 0.7217], ["O", 0.4764, 0.9756, 0.4962], ["Hf", 0.6169, 0.0387, 0.8099], ["Hf", 0.8289, 0.1774, 0.7357], ["Hf", 0.4866, 0.4465, 0.8268], ["O", 0.2464, 0.7254, 0.8854], ["O", 0.9514, 0.3041, 0.8518], ["O", 0.5197, 0.8942, 0.5659]]}, "definitions": "The barrier for holes is the channel's valence edge less the insulator's, and that for electrons is the insulator's conduction edge less the channel's. By our own rule, the glass's valence edge passes over one filled level for every 20 anions, which in oxides usually puts it 0.2 to 0.7 eV under the highest, and with nitrogen can put it further. Its conduction edge passes over up to as many empty levels that are spread over fewer than ten atoms.", "run_times": ["r²SCAN and HSE06 on the channel's crystal in our DFT code (8 atoms): 44 s on 16 vCPUs (Intel Xeon).", "melt, quench and vibrations of the glass with PET-MAD, 6 runs (99 atoms): 858 to 1,550 s each on 4 vCPUs (AMD EPYC, Intel Xeon).", "r²SCAN relaxation of the glass in our DFT code, 6 runs (99 atoms): 121 to 575 s each on 16 vCPUs (AMD EPYC, Intel Xeon).", "levels of the glass in our DFT code, once with HSE06 and twice with dielectric-dependent PBE0, 6 runs (99 atoms): 457 to 883 s each on 16 vCPUs (AMD EPYC, Intel Xeon).", "melt and quench of the insulator on the channel with PET-MAD, 10 runs (227 atoms): 602 to 954 s each on 16 vCPUs (AMD EPYC, Intel Xeon).", "r²SCAN dynamics of the stack in our DFT code, 390 runs (227 atoms): 881 to 5,518 s each on 16 vCPUs (AMD EPYC, Intel Xeon).", "r²SCAN relaxation of the stack in our DFT code, 20 runs (227 atoms): 292 to 888 s each on 16 vCPUs (AMD EPYC, Intel Xeon)."]}